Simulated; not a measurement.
{"material": "amorphous SiO₂/largely crystalline HfO₂ with an oxide layer of 75% Ba and 25% Ga", "family": "dipole layers between amorphous silica and largely crystalline hafnia", "design": {"dopant": "Ba", "codopant": "Ga", "share": 25}, "added_cations_1e14_per_cm2": {"Ba": 5.44, "Ga": 1.81}, "method": "Learned potentials made this structure. NEP89 quenched the two films, and PET-MAD relaxed them, and then, with every mass set to 25 u, melted the middle of the stack at 5000 K, held it at 3200 K for 4.5 ps, cooled it to 1400 K in 9 ps and then to 100 K, and relaxed it. r²SCAN at 500 eV (PAW, Γ point, dipole correction) then relaxed it for up to 12 steps, towards 0.12 eV/Å. Atoms tagged 0 stayed where the potentials put them, and those tagged 2 moved as one body. The undoped stacks' and crystalline oxides' values were calculated beforehand in the DFT code, with the same PAW files. A threshold shift is the vacuum step of a blank, which is the same stack with a layer of HfO₂, less this stack's.", "check_against_measurements": "This method missed its check: for six elements, differences between mean shifts were 0.32 V off, where 0.25 was allowed and predicting no change gives 0.44. That supports a large change's direction, and not its size. The other quantities are unchecked. No measured shift was compared for Ba. No measured shift was compared for Ga.", "limits": "There is no silicon channel, gate metal or fixed charge, and the layer was put at the interface by hand. The potentials have no explicit long-range electrostatics. PET-MAD's energies favour large dipoles more than r²SCAN's do, so it probably exaggerates differences between layers. The slab's free faces can set its gap. The melt's height is fixed by an assumed volume for each oxide, which the added thickness mostly repeats.", "note": "This is one small glass. Its step scatters from glass to glass by 0.6 to 1.2 V, depending on the layer, so only the mean of many is a prediction. A state's shares are as the DFT code divides it among the atoms, and another division would give other shares.", "zero_of_the_shifts": "The blank only adds HfO₂ to HfO₂, which should shift nothing, yet its vacuum step lies 0.26 ± 0.05 V from that of the stack with no layer, for an unknown cause. So the zero of these shifts is unsure by about that much, and those from the blank were mostly more negative than the measured ones.", "threshold_shift_of_all_cells_V": {"mean": -0.986, "standard_error": 0.088, "cells": 128, "mean_from_the_stack_with_no_layer": -0.721}, "r2SCAN": {"vacuum_step_hafnia_less_silica_eV": -0.935, "slab_gap_eV": 4.318, "highest_filled_state_shares": {"O": 0.92, "Si": 0.0, "Hf": 0.05, "Ga": 0.0, "Ba": 0.02}, "lowest_empty_state_shares": {"O": 0.6, "Si": 0.07, "Hf": 0.07, "Ga": 0.07, "Ba": 0.19}, "threshold_shift_V": -0.682, "largest_force_left_eV_per_angstrom": 0.32, "dopants": {"Ba": {"effective_coordination_number": 5.14, "oxygen_bond_angstrom": 2.683, "share_of_its_oxygens_on_Si": 0.3, "share_of_its_oxygens_on_Hf": 0.65}, "Ga": {"effective_coordination_number": 3.95, "oxygen_bond_angstrom": 1.838, "share_of_its_oxygens_on_Si": 0.62, "share_of_its_oxygens_on_Hf": 0.25}}, "Si_O_Si_bridges": 44, "oxygens_on_one_Si": 8, "O_O_bonds": 0}, "structure_from_the_learned_potentials": {"cell_angstrom": [10.5, 10.5, 29.0], "elements": "O O O O Si O Si O O O O O Si O O Si Si Si O Si Si O O O Si O Si O O Si O O O Si O O O O O Si Si O O Si O O O O O Si Si O O O O O O Si Si O Si O O O Si Si O O Si O O Si O O Hf Hf O O O O O O O O O Hf Hf O Hf O Hf Hf Hf Hf O O Hf O Hf O O O O O O O O Hf Hf O Hf Hf Hf O O O Hf O O O O O O Hf O Hf O O O O O O Hf Hf O O O Hf O O O O Hf Hf O O O O Ga O Ba Ba O O Ba O Ba Ba O Ga Ba", "tags": "10110000110111101011100100001110110111110001000101110100000011100101001011211212112221121211122221221211121222221122222121121111121221211112221211111111111111111", "positions_angstrom": [[4.359, 7.364, 10.69], [8.443, 6.073, 7.663], [6.259, 3.613, 11.861], [6.277, 6.048, 11.993], [9.724, 2.888, 8.145], [2.887, 0.908, 7.849], [4.263, 3.494, 6.817], [10.034, 6.24, 5.653], [0.557, 8.711, 10.131], [0.245, 1.398, 11.809], [4.219, 4.968, 6.15], [9.478, 6.606, 10.16], [3.218, 1.91, 9.089], [5.115, 5.111, 9.803], [0.422, 3.997, 11.186], [7.697, 0.242, 5.674], [4.108, 0.779, 11.611], [8.454, 5.959, 6.03], [6.733, 8.419, 11.62], [2.657, 3.918, 13.869], [5.271, 3.079, 13.068], [3.634, 6.554, 8.012], [2.22, 6.694, 5.847], [8.058, 0.27, 12.007], [1.938, 1.7, 6.763], [7.77, 4.581, 5.44], [6.352, 8.117, 5.934], [4.83, 7.526, 5.79], [7.676, 4.815, 9.956], [6.847, 9.984, 11.269], [4.156, 2.246, 12.267], [3.028, 2.708, 6.061], [8.908, 8.817, 8.773], [8.906, 5.508, 9.123], [8.655, 2.882, 6.957], [9.686, 2.069, 9.57], [2.132, 2.368, 13.945], [2.638, 4.59, 12.379], [1.92, 2.317, 9.967], [0.42, 2.424, 10.615], [7.491, 9.409, 8.317], [9.236, 10.458, 5.231], [0.541, 7.594, 7.748], [10.368, 7.574, 11.136], [6.641, 9.567, 5.202], [3.904, 3.24, 8.409], [10.012, 4.357, 8.779], [6.811, 10.05, 9.648], [6.643, 8.289, 7.517], [3.906, 6.198, 9.599], [6.328, 4.899, 10.853], [0.912, 6.501, 11.822], [7.672, 0.173, 7.308], [9.636, 8.186, 12.434], [0.144, 10.117, 7.516], [0.609, 8.67, 5.347], [5.844, 3.1, 6.646], [0.024, 8.908, 8.596], [0.727, 7.261, 6.148], [7.322, 1.73, 5.122], [1.619, 5.127, 11.28], [1.598, 4.722, 14.773], [2.469, 5.523, 9.976], [1.306, 0.767, 5.591], [0.179, 10.134, 5.885], [5.439, 7.476, 11.992], [0.671, 2.4, 7.564], [9.045, 2.644, 14.159], [3.73, 6.478, 6.414], [7.495, 7.1, 5.388], [4.15, 0.997, 10.02], [7.357, 3.101, 6.029], [0.002, 6.941, 17.953], [1.835, 1.521, 18.903], [7.509, 7.07, 23.45], [0.822, 3.427, 19.661], [7.404, 1.843, 19.262], [8.656, 1.82, 23.878], [5.277, 3.536, 18.139], [8.983, 3.571, 22.065], [10.232, 1.832, 20.294], [10.228, 8.766, 20.266], [3.406, 5.316, 23.875], [1.009, 3.567, 21.872], [0.97, 8.819, 23.83], [8.595, 8.998, 17.652], [3.762, 1.977, 18.417], [8.658, 8.818, 23.878], [6.434, 3.494, 19.816], [6.257, 3.572, 21.865], [9.36, 9.423, 14.059], [0.588, 0.059, 19.637], [3.84, 8.65, 18.508], [7.509, 3.57, 23.451], [3.412, 8.824, 23.874], [6.216, 8.821, 23.819], [4.848, 8.822, 22.344], [10.226, 3.685, 18.02], [10.1, 8.82, 22.356], [3.411, 1.82, 23.874], [7.826, 7.128, 17.948], [3.728, 3.57, 22.057], [7.618, 8.953, 19.657], [3.652, 8.643, 16.555], [5.187, 5.322, 20.224], [3.732, 7.071, 22.065], [3.75, 5.538, 16.54], [4.848, 1.822, 22.344], [7.512, 0.069, 23.451], [0.967, 1.822, 23.832], [10.1, 1.821, 22.357], [2.262, 3.569, 23.454], [6.381, 0.086, 19.554], [2.729, 6.776, 18.955], [8.981, 7.073, 22.059], [6.212, 5.321, 23.822], [2.262, 7.07, 23.455], [6.258, 7.069, 21.863], [1.011, 7.073, 21.871], [8.361, 4.934, 16.237], [3.732, 0.073, 22.058], [7.69, 5.085, 19.449], [2.039, 9.149, 19.27], [2.266, 0.07, 23.456], [7.096, 10.23, 17.494], [6.61, 7.116, 19.687], [0.567, 10.383, 14.276], [9.233, 8.404, 15.705], [4.625, 0.084, 18.466], [0.964, 5.324, 23.823], [5.249, 7.053, 18.228], [8.654, 5.323, 23.874], [4.845, 5.32, 22.346], [4.012, 5.288, 18.421], [6.216, 1.823, 23.818], [5.132, 8.721, 20.201], [0.069, 5.346, 20.153], [9.08, 5.445, 17.972], [2.693, 3.85, 18.999], [8.984, 0.07, 22.065], [1.01, 0.069, 21.875], [6.259, 0.069, 21.865], [0.937, 7.232, 19.712], [10.096, 5.323, 22.35], [4.35, 4.014, 14.062], [7.934, 0.12, 14.686], [4.874, 7.781, 13.446], [5.007, 1.892, 20.246], [7.896, 1.488, 13.416], [2.911, 0.002, 12.348], [4.629, 10.377, 15.015], [9.531, 4.94, 13.829], [5.496, 0.067, 11.982], [3.463, 1.714, 16.544], [0.918, 1.943, 16.233], [6.218, 2.167, 14.005], [7.632, 2.228, 16.562], [5.805, 6.441, 15.589], [10.046, 10.381, 17.953], [1.462, 0.907, 13.027], [1.785, 7.048, 15.912]]}, "structure_after_r2SCAN": {"cell_angstrom": [10.5, 10.5, 29.0], "elements": "O O O O Si O Si O O O O O Si O O Si Si Si O Si Si O O O Si O Si O O Si O O O Si O O O O O Si Si O O Si O O O O O Si Si O O O O O O Si Si O Si O O O Si Si O O Si O O Si O O Hf Hf O O O O O O O O O Hf Hf O Hf O Hf Hf Hf Hf O O Hf O Hf O O O O O O O O Hf Hf O Hf Hf Hf O O O Hf O O O O O O Hf O Hf O O O O O O Hf Hf O O O Hf O O O O Hf Hf O O O O Ga O Ba Ba O O Ba O Ba Ba O Ga Ba", "tags": "10110000110111101011100100001110110111110001000101110100000011100101001011211212112221121211122221221211121222221122222121121111121221211112221211111111111111111", "positions_angstrom": [[4.448, 7.275, 10.67], [8.443, 6.073, 7.663], [6.077, 3.38, 11.583], [6.33, 5.851, 11.916], [9.724, 2.888, 8.145], [2.887, 0.908, 7.849], [4.263, 3.494, 6.817], [10.034, 6.24, 5.653], [0.588, 8.655, 10.111], [0.152, 1.323, 11.755], [4.219, 4.968, 6.15], [9.475, 6.569, 10.156], [3.241, 1.906, 9.095], [5.166, 5.081, 9.653], [0.458, 3.924, 11.158], [7.697, 0.242, 5.674], [4.081, 0.511, 11.542], [8.454, 5.959, 6.03], [6.953, 8.221, 11.493], [2.821, 3.768, 13.708], [5.454, 2.846, 13.004], [3.634, 6.554, 8.012], [2.22, 6.694, 5.847], [7.813, 0.406, 11.706], [1.938, 1.7, 6.763], [7.77, 4.581, 5.44], [6.352, 8.117, 5.934], [4.83, 7.526, 5.79], [7.695, 4.703, 9.897], [6.78, 9.807, 11.152], [4.441, 1.644, 12.638], [3.028, 2.708, 6.061], [8.908, 8.851, 8.814], [8.895, 5.485, 9.116], [8.655, 2.882, 6.957], [9.668, 2.047, 9.54], [2.146, 2.283, 13.72], [2.765, 4.442, 12.213], [1.917, 2.243, 9.963], [0.41, 2.356, 10.581], [7.491, 9.409, 8.317], [9.236, 10.458, 5.231], [0.541, 7.594, 7.748], [10.434, 7.49, 11.101], [6.641, 9.567, 5.202], [3.904, 3.24, 8.409], [10.012, 4.357, 8.779], [6.642, 9.953, 9.556], [6.643, 8.289, 7.517], [3.946, 6.155, 9.563], [6.311, 4.743, 10.738], [0.99, 6.408, 11.759], [7.672, 0.173, 7.308], [9.742, 8.106, 12.413], [0.144, 10.117, 7.516], [0.609, 8.67, 5.347], [5.844, 3.1, 6.646], [0.024, 8.908, 8.596], [0.727, 7.261, 6.148], [7.322, 1.73, 5.122], [1.683, 5.035, 11.201], [1.858, 4.617, 14.667], [2.508, 5.462, 9.898], [1.306, 0.767, 5.591], [0.179, 10.134, 5.885], [5.603, 7.339, 11.905], [0.671, 2.4, 7.564], [9.422, 2.172, 14.192], [3.73, 6.478, 6.414], [7.495, 7.1, 5.388], [4.237, 1.128, 10.064], [7.357, 3.101, 6.029], [0.483, 6.69, 17.757], [2.404, 1.231, 18.722], [8.009, 6.762, 23.206], [1.359, 3.128, 19.435], [7.914, 1.558, 19.124], [9.157, 1.512, 23.634], [5.791, 3.224, 17.873], [9.483, 3.264, 21.821], [10.77, 1.523, 20.054], [10.693, 8.471, 19.934], [3.906, 5.008, 23.632], [1.509, 3.259, 21.628], [1.47, 8.512, 23.587], [9.254, 8.646, 17.782], [4.295, 1.682, 18.147], [9.158, 8.51, 23.634], [6.906, 3.19, 19.595], [6.757, 3.264, 21.622], [9.606, 9.16, 14.121], [1.184, -0.226, 19.43], [4.373, 8.355, 18.277], [8.009, 3.262, 23.208], [3.912, 8.516, 23.63], [6.716, 8.514, 23.575], [5.348, 8.514, 22.101], [10.735, 3.372, 17.822], [10.6, 8.513, 22.112], [3.912, 1.513, 23.63], [8.356, 6.807, 17.86], [4.228, 3.262, 21.813], [8.098, 8.612, 19.598], [4.199, 8.379, 16.33], [5.66, 5.022, 19.972], [4.233, 6.763, 21.821], [4.266, 5.298, 16.255], [5.348, 1.514, 22.101], [8.012, -0.239, 23.207], [1.468, 1.514, 23.589], [10.6, 1.513, 22.113], [2.762, 3.261, 23.211], [6.901, -0.222, 19.356], [3.223, 6.482, 18.625], [9.481, 6.765, 21.816], [6.712, 5.013, 23.578], [2.762, 6.762, 23.212], [6.759, 6.761, 21.62], [1.511, 6.765, 21.627], [8.789, 4.608, 16.151], [4.232, -0.235, 21.814], [8.195, 4.747, 19.294], [2.604, 8.829, 19.13], [2.766, -0.238, 23.213], [7.791, 9.917, 17.457], [7.085, 6.776, 19.491], [0.769, 10.203, 14.212], [9.602, 8.124, 15.715], [5.197, -0.205, 18.176], [1.464, 5.017, 23.579], [5.762, 6.761, 17.988], [9.154, 5.015, 23.631], [5.346, 5.012, 22.103], [4.518, 4.99, 18.115], [6.716, 1.515, 23.574], [5.613, 8.426, 19.967], [0.58, 5.05, 19.906], [9.592, 5.13, 17.845], [3.192, 3.565, 18.683], [9.485, -0.238, 21.822], [1.51, -0.239, 21.632], [6.76, -0.238, 21.621], [1.484, 6.935, 19.477], [10.596, 5.016, 22.107], [4.479, 3.813, 13.884], [7.977, -0.278, 14.38], [5.096, 7.642, 13.38], [5.485, 1.588, 20.004], [8.161, 1.257, 13.282], [2.705, -0.142, 11.982], [5.13, 10.142, 14.788], [9.86, 4.522, 13.833], [5.278, -0.534, 11.791], [3.916, 1.418, 16.29], [1.347, 1.587, 16.135], [6.658, 2.257, 13.912], [8.028, 1.94, 16.445], [6.274, 6.368, 15.399], [10.712, 10.089, 17.715], [1.441, 0.789, 12.893], [2.266, 6.89, 15.698]]}, "run_times": ["melt and quench of 2 cells with the learned potential PET-MAD, 64 runs (161 atoms): 2,061 to 5,702 s each on 4 vCPUs (AMD EPYC, Intel Xeon).", "r²SCAN relaxation, 128 runs (161 atoms): 118 to 1,322 s each on 16 vCPUs (AMD EPYC, Intel Xeon).", "HSE06 single point, 4 runs (161 atoms): 533 to 965 s each on 16 vCPUs (AMD EPYC, Intel Xeon)."]}